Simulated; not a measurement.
{"defect": "Zr in place of Al", "place": "2.0 Å into the amorphous Al₂O₃ from interface 1, amorphous ZrO₂ under amorphous Al₂O₃", "stack": "amorphous ZrO₂ on amorphous Al₂O₃", "series": ["Zr on the Al site of amorphous Al₂O₃ in a stack of amorphous ZrO₂ on amorphous Al₂O₃, by its depth at interface 1, amorphous ZrO₂ under amorphous Al₂O₃"], "model": "The clean cell has 250 atoms and is 11.0 × 11.0 Å in the plane. It repeats 12 Å of amorphous ZrO₂ and 11 Å of amorphous Al₂O₃, with no vacuum. The periodic stack has 12 Å of amorphous ZrO₂ and 11 Å of amorphous Al₂O₃, with two abrupt interfaces and no hydrogen. Both glasses were melted and quenched together, with walls to keep their cations from mixing, on the learned potential NEP89, and then annealed on the learned potential PET-MAD, while a restraint kept the layers from polarising along the normal. This one was chosen from 8 that r²SCAN relaxed, by their energies, gaps, built-in fields and odd coordinations. It was made with Hf, of which Zr then replaced all. r²SCAN aged it by keeping whichever of 294 local disturbances lowered it, and relaxed its atoms and its period at a fixed area. The glass rearranged a little on that replacement, with atoms moving by up to 1.3 Å. It is one model of many possible local structures.", "method": "Plane-wave PAW DFT in our DFT code, with waves that fade out about a cutoff of 510 eV and end at 561, the one k-point (¼, ¼, ¼) and 0.01 eV of Gaussian smearing. The meta-GGA r²SCAN and the screened hybrid HSE06 each relaxed all the atoms, at a fixed lattice. The learned potential PET-MAD, which knows no charge, relaxed 42 starts near this site and proposed 4 forms. Rough neutral single points, and then the relaxed states' orbitals, suggested which charges could be stable with the Fermi level between about -0.2 and 5.5 eV on HSE06's scale below. No charge past ±4 was tried, nor past ±2 in a cell that differs from the clean one only by an O atom or an added H. r²SCAN relaxed the likeliest forms, and some that were built by rule, with the charge +1 or 0. In each charge that it held, it also relaxed any new form among the lowest two that another learned potential found from those forms and 32 or more distortions. That search had two rounds, whose starts and forms are counted together, repeats included. The second had more and other distortions, and handed up to twice as many forms to r²SCAN. HSE06 relaxed the lowest of them and further starts, with the charge +1 or 0. Each charge's lowest state was then solved again, in every functional, with a free spin and a search for lower electronic states. A charge counts only if it stays at the defect. Its periodic images are removed by this study's own solution of Komsa and Pasquarello's model, with a Gaussian charge and a fitted dipole between layers of calculated permittivity, lined up at the far atoms. As a check, HSE06 relaxed each state again in a cell of twice the area, without that search. A layer's band edges are calculated apart, in the same functional on a k-mesh, and lined up by the potential at its inner atoms. They are the bulk material's, and lack a thin layer's confinement, though a monolayer's are those of the lone sheet. A crystal's have r²SCAN's shift from spin–orbit coupling, which nothing else has, and a glass's lie in the tails of its bands. No energy has vibrations or temperature.", "known_errors": "Against 10 measured levels of dangling bonds at Si and SiC under SiO₂, HSE06 was 0.58 eV off on average (28% of the gap). That failed our check, as it did no better between like cases than predicting no change. On Si its +1/0 levels were on average 0.31 eV too low (28%), and its 0/−1 levels 0.13 eV too high (12%). On SiC those of a C adatom over a second-layer C, which may not be the measured centre, were 2.01 eV too high (62%). Against 46 measured levels of main-group defects in bulk crystals, placed in the middle of such stacks' channels, HSE06 gave a value for 43, and was 0.13 eV off on average (7% of the gap). That missed our marks, but beat predicting no change between like cases. Against 24 measured levels of transition metals placed likewise, HSE06 was 0.18 eV off on average (13% of the gap). That passed our check. Against 9 measured levels in insulators, which are less surely assigned, HSE06 gave a value for 7, and was 0.54 eV off on average (8% of the insulator's calculated gap), mostly too low. That missed our marks, but beat predicting no change between like cases. Against 36 measured valence offsets at insulators, HSE06 was 0.73 eV off on average (36% of their size), mostly too low. That missed our marks, but beat predicting no change between like cases. HSE06's isotropic hyperfine couplings were a median of 22% from 9 measured ones. That missed our marks, but beat predicting no change between like cases. A 4×4 k-mesh moved r²SCAN's formation energies of seven defects by up to 0.03 eV (about 1%) in a stack on Si that is 12 Å wide, and a Si vacancy's by 0.18 eV (about 5%) in one of 11 Å. The search for forms had one round unless the method says two, and it can miss a lower one, above all in a glass. After one round, a harder search put some charge over 0.1 eV lower in r²SCAN in 18 of 70 random defects, by 0.55 eV on average (19% of those formation energies) and up to 1.3. After two, a third round did so in 8 of 50 others, by 0.47 eV on average (23% of those formation energies) and up to 1.0. A state with fewer than two unpaired electrons had our DFT code's light search for lower electronic states, and its standard one lowered none of 180 such states. In 139 defects, VASP's r²SCAN levels on the same structures differed by 0.02 eV on average (0.8% of the first layer's HSE06 gap).", "notes": ["None of the other charges that were tried gave HSE06 a deep level in that range. This cell can't show a shallow level."], "conventions": "Edges, levels and orbitals count from each functional's own valence edge of amorphous ZrO₂, where that layer comes nearest to the defect. A formation energy has the Fermi level there, and exchanges atoms with hcp Zr and fcc Al. A solid element has its r²SCAN structure, a dense k-mesh, and no spin unless it's Cr, Mn, Fe, Co or Ni. A hybrid's energy for a metal is a doubtful zero, as the program often warned there of an unstable state, and its search lowered Co and Ni by 0.1 to 0.3 eV an atom. Atoms keep their numbers in the clean stack. The near atoms' places count from the defect's centre, with z across the layers. Each is at its periodic image nearest that, so a bond may cross the cell's edge. An IAO charge is an atom's charge in our DFT code's intrinsic atomic orbitals.", "the_site_in_the_clean_stack_in_HSE06": {"atoms": [{"atom": "Al127", "bonds_angstrom": ["O 1.768", "O 1.855", "O 1.891", "O 1.904", "O 1.919"], "iao_charge": 1.28}]}, "band_edges_eV": {"HSE06": {"amorphous ZrO₂": {"valence": 0.0, "conduction": 5.06}, "amorphous Al₂O₃": {"valence": 0.02, "conduction": 5.46}}, "HISS": {"amorphous ZrO₂": {"valence": 0.0, "conduction": 5.85}, "amorphous Al₂O₃": {"valence": -0.06, "conduction": 6.45}}, "TASK": {"amorphous ZrO₂": {"valence": 0.0, "conduction": 4.67}, "amorphous Al₂O₃": {"valence": 0.1, "conduction": 6.21}}, "r²SCAN": {"amorphous ZrO₂": {"valence": 0.0, "conduction": 3.99}, "amorphous Al₂O₃": {"valence": 0.11, "conduction": 4.48}}}, "lowest held charges as the Fermi level rises through the gap of amorphous ZrO₂": {"HSE06": ["+1"], "HISS": ["+1"], "TASK": ["+1"], "r²SCAN": ["+1"]}, "charge_states": [{"charge": "+1", "formation_energy_eV": {"HSE06": -4.26, "HISS": -4.91, "r²SCAN": -3.43}, "in_HSE06": {"net_spin_moment_mu_B": 0, "atoms": [{"atom": "Zr251", "bonds_angstrom": {"O243": 1.859, "O197": 2.044, "O178": 2.085, "O107": 2.089, "O81": 2.109}, "iao_charge": 1.64}, {"atom": "Zr13", "bonds_angstrom": {"O118": 1.998, "O88": 2.054, "O83": 2.092, "O44": 2.105, "O216": 2.21, "O66": 2.219}, "iao_charge": 1.64, "iao_charge_in_the_clean_stack": 1.67}, {"atom": "O74", "bonds_angstrom": {"Al156": 1.791, "Zr39": 2.023}, "bond_angles_degrees": [101.6], "iao_charge": -0.82, "iao_charge_in_the_clean_stack": -0.8}, {"atom": "Zr27", "bonds_angstrom": {"O53": 2.031, "O215": 2.056, "O103": 2.088, "O110": 2.13, "O117": 2.254, "O93": 2.402, "O192": 2.471}, "iao_charge": 1.64, "iao_charge_in_the_clean_stack": 1.65}, {"atom": "O44", "bonds_angstrom": {"Al156": 1.807, "Zr13": 2.105, "Zr15": 2.15}, "bond_angles_degrees": [108.4, 108.4, 118.6], "iao_charge": -0.84, "iao_charge_in_the_clean_stack": -0.84}, {"atom": "Zr36", "bonds_angstrom": {"O47": 2.038, "O51": 2.058, "O89": 2.074, "O184": 2.09, "O175": 2.118, "O75": 2.255}, "iao_charge": 1.61, "iao_charge_in_the_clean_stack": 1.62}, {"atom": "O237", "bonds_angstrom": {"Zr29": 2.097, "Zr9": 2.218, "Zr14": 2.271}, "bond_angles_degrees": [101.5, 104.0, 137.9], "iao_charge": -0.87, "iao_charge_in_the_clean_stack": -0.89}, {"atom": "Zr39", "bonds_angstrom": {"O74": 2.023, "O197": 2.046, "O192": 2.078, "O83": 2.123, "O94": 2.126, "O110": 2.224}, "iao_charge": 1.6, "iao_charge_in_the_clean_stack": 1.63}], "new_bonds_angstrom": {"Zr9–O237": 2.22, "O81–Zr251": 2.11, "O107–Zr251": 2.09, "O115–Al126": 2.23, "Al130–O178": 1.92, "O178–Zr251": 2.09, "O197–Zr251": 2.04, "O243–Zr251": 1.86}, "broken_bonds_angstrom": {"Zr13–O74": 3.31, "Zr27–O44": 2.88, "Zr36–O237": 3.13, "Zr39–O178": 3.52, "O86–Al161": 2.66, "Al130–O243": 3.09}, "largest_move_of_a_host_atom_angstrom": {"within 5 Å": 1.04, "beyond": 0.62}, "included_correction_for_periodic_images_eV": 0.07, "near_atoms_angstrom": {"Zr251": [0.0, 0.0, 0.0], "O243": [-0.01, -1.5, 1.09], "O197": [-0.37, -0.46, -1.96], "O178": [-1.86, 0.75, 0.57], "O107": [0.45, 1.71, 1.11], "O81": [1.94, 0.01, -0.83], "O74": [-0.9, 2.51, -1.22], "Al155": [-1.12, 2.67, 1.13], "Zr39": [-1.04, 1.28, -2.82], "Al130": [-2.24, 0.22, 2.37], "O218": [2.75, 0.39, 1.8], "Al148": [2.51, 1.73, -1.29], "O110": [1.07, 1.91, -2.54], "Al172": [3.32, -0.45, 0.29], "Al169": [1.86, 1.91, 2.12], "Al157": [-0.35, -2.1, 2.68], "O201": [0.83, -3.11, -1.22], "O94": [-2.94, 0.79, -2.0], "Al156": [0.51, 3.52, -1.66], "O93": [1.9, -0.21, -4.34], "O192": [-0.24, 1.24, -4.73], "O117": [3.49, 2.11, -2.72], "O83": [-2.24, 2.67, -3.88], "Zr27": [2.02, 2.19, -4.43], "O44": [0.29, 4.21, -3.32], "O66": [-0.75, -4.42, -3.02], "Zr29": [-1.94, -2.96, -4.17], "O88": [-2.94, 4.81, -1.92], "Zr13": [-1.74, 4.68, -3.58], "O103": [2.84, 4.1, -4.27], "O53": [3.69, 1.39, -5.26], "Zr15": [1.75, -5.24, -3.6], "O215": [1.34, 2.85, -6.25], "O118": [-2.75, -4.89, -4.54], "O216": [-1.36, 4.23, -5.71], "O47": [0.72, -2.48, -6.76], "O237": [-2.45, -2.93, -6.2], "Zr9": [-3.47, -0.98, -6.48], "Zr14": [-2.89, -5.13, -6.58], "Zr36": [-0.21, -3.35, -8.35], "O51": [-1.12, -5.06, -7.65], "O89": [1.35, -4.66, -7.99], "O175": [-0.41, -1.46, -9.29], "O75": [-1.95, -3.51, -9.78], "O184": [0.83, -3.44, -10.16]}}, "change of HSE06's formation energy in a cell of twice the area, eV": -0.02, "higher_forms_without_the_electronic_search": {"HSE06": [{"eV_higher": 0.15, "net_spin_moment_mu_B": 0, "new_bonds_angstrom": {"O81–Zr251": 2.07, "O107–Zr251": 2.09, "O178–Zr251": 2.01, "O197–Zr251": 2.04, "O243–Zr251": 1.93}}], "r²SCAN": [{"eV_higher": 0.17, "net_spin_moment_mu_B": 0, "new_bonds_angstrom": {"O81–Zr251": 2.08, "O107–Zr251": 2.09, "O178–Zr251": 2.02, "O197–Zr251": 2.05, "O243–Zr251": 1.94}}]}}], "to_add_to_HSE06's_formation_energies_eV": {"with Zr from amorphous ZrO₂ that is in equilibrium with the element O": 10.32, "with Al from amorphous Al₂O₃ that is in equilibrium with the element O": -7.49}, "charges_tried_and_not_held": {"HSE06": {"0": "an electron lay in the stack's own empty states, wholly or in part"}, "r²SCAN": {"0": "an electron lay in the stack's own empty states, wholly or in part"}}, "agreement_of_the_functionals": {"formation_energies_of_one_sign": "1 of 1"}, "run_times": ["r²SCAN relaxation in our DFT code, 7 runs (250 atoms): 46 to 962 s each on 16 vCPUs (AMD EPYC, Intel Xeon, Intel Xeon 6975P-C).", "search of the defect's forms with the learned potential PET-MAD, 2 runs (250 atoms): 194 to 263 s each on 16 vCPUs (AMD EPYC).", "r²SCAN single point with a search for lower states in our DFT code, 3 runs (250 atoms): 138 to 303 s each on 16 vCPUs (AMD EPYC, Intel Xeon, Intel Xeon 6975P-C).", "r²SCAN rough single points on the proposed forms in our DFT code (250 atoms): 53 s on 16 vCPUs (AMD EPYC).", "relaxations with a learned potential, and not DFT, 2 runs (250 atoms): 7 to 15 s each on one shared H100.", "HSE06 relaxation in our DFT code, 4 runs (250 atoms): 357 to 3,733 s each on 16 vCPUs (AMD EPYC, Intel Xeon 6975P-C).", "HSE06 single point with a search for lower states in our DFT code (250 atoms): 613 s on 32 vCPUs (AMD EPYC).", "HSE06 single point with a search for lower states in our DFT code (250 atoms): 40 s on one H100.", "HISS single point with a search for lower states in our DFT code (250 atoms): 65 s on one H100.", "HISS single point with a search for lower states in our DFT code (250 atoms): 638 s on 32 vCPUs (AMD EPYC).", "TASK single point with a search for lower states in our DFT code (250 atoms): 16 s on one H100.", "TASK single point with a search for lower states in our DFT code (250 atoms): 159 s on 16 vCPUs (AMD EPYC).", "r²SCAN relaxation in our DFT code (250 atoms): 13 s on one H100.", "HSE06 relaxation in our DFT code, 2 runs (500 atoms): 23 to 54 s each on one H100."]}